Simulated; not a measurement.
{"formula": "Mo2FePt", "space_group": "P4/mmm", "property": "altermagnetism and spin splitting", "method": {"name": "r²SCAN", "program": "dft", "known_error": "Its classing of a given order agreed with a second analysis for all 137 antiferromagnets in our tests, so it is as sure as the calculated order and structure."}, "notes": ["In the calculated order, spins are opposed in all of the Fe–Fe pairs at 2.72 Å and in none at 3.84 Å. The real crystal's pattern can be another.", "The values leave out spin–orbit coupling.", "The remaining notes are on the crystal's structure and ground state.", "r²SCAN puts the magnetic metals Cr, Fe and Co too low in energy beside many of their compounds, so one that has been made can seem unstable, most of all where that element is among its competing phases.", "r²SCAN can give a metal moments that are too large, or that the real one lacks, and can choose the wrong order."], "structure": {"cell": {"a": 2.716, "c": 7.735}, "sites": [["Mo", "2g", 0, 0, 0.2308], ["Fe", "1c", 0.5, 0.5, 0], ["Pt", "1d", 0.5, 0.5, 0.5]], "relaxed_in": "r²SCAN", "starting_structure": "a calculated one from the Alexandria database"}, "values": {"is_altermagnet": false, "largest_spin_moment_within_a_sphere_μB": 2.23}, "ground_state": {"method": "r²SCAN", "program": "dft", "energy_above_hull_meV_per_atom": 132, "magnetic_order": "antiferromagnetic"}, "notes_on_the_results": {"notes": ["It isn't an altermagnet, since a translation takes one spin's atoms to the other's, which makes the two spins' bands the same at every k-point. None of the orders that were searched is one."]}}